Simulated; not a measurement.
{"formula": "Ca4CeTh3As8", "space_group": "R-3m", "property": "Bader charges", "method": {"name": "r²SCAN+rVV10, with Bader's analysis of the density", "program": "our DFT code", "known_error": "In our tests on over 100 crystals, our DFT code's and VASP's mean charges of an element differed by 0.01 e in the median, and by about 0.3 e at most, in perchlorates, where our DFT code's match a calculation with all the electrons."}, "notes": ["Sites are numbered by element in the order of the structure's list, and are given only where an element's atoms differ by 0.05 e or more.", "A Bader charge is not an oxidation state: in a salt it's usually smaller, and in an alloy it also counts how the atoms share the space.", "Our own script averages the atoms' charges, and gives any maximum of the density on a bond between two like atoms of a non-metal or metalloid to those atoms.", "The values leave out spin–orbit coupling.", "The remaining notes are on the crystal's structure and ground state.", "r²SCAN leaves the 4f electron of trivalent Ce at the Fermi level, which can make an insulator a metal. A partly filled 4f shell has several states in r²SCAN, and a calculation can end in one that is up to 0.1 eV per atom above the lowest.", "With spin–orbit coupling a gap in r²SCAN+rVV10 is usually too narrow, so it needn't be nearer the real one than the gap without."], "caution": "The crystal's structure or ground state is in some doubt; see the notes after the results.", "values": {"mean_charges_e": {"Ca": 1.45, "Ce": 1.68, "Th": 2.01, "As": -1.69}, "charges_of_unlike_sites_e": {"As1": -1.73, "As2": -1.67}, "mean_basin_volumes_Å3": {"Ca": 14.4, "Ce": 20.6, "Th": 22.9, "As": 35.7}}, "structure": {"cell": {"a": 8.534, "c": 20.552}, "sites": [["Ca", "3a", 0, 0, 0], ["Ca", "9e", 0.5, 0, 0], ["Ce", "3b", 0, 0, 0.5], ["Th", "9d", 0.5, 0, 0.5], ["As", "6c", 0, 0, 0.2474], ["As", "18h", 0.1649, 0.8351, 0.5798]], "relaxed_in": "r²SCAN+rVV10", "starting_structure": "a calculated one from the Alexandria database"}, "ground_state": {"method": "r²SCAN+rVV10", "program": "our DFT code", "energy_above_hull_meV_per_atom": 1, "magnetic_order": "none"}, "notes_on_the_results": {"notes": ["The remaining notes are on the crystal's structure and ground state.", "At its size, the gap in r²SCAN+rVV10 is typically 20 to 40% too narrow, by our tests, and can be under half the real one.", "Its Ce comes out tetravalent, with no moment, which is doubtful in a compound without N, O, F or Cl: in our tests Ce was trivalent in all 30 such compounds that had a gap and a measured structure, though most of their formulas ask for that. So the real crystal, if it exists, may have moments on Ce, and then a narrower gap or none, whatever the method's usual error."]}, "run_times": {"this_property": ["Our DFT code, r²SCAN+rVV10 single point with Bader charges (16 atoms, 108 k-points): 82 s on 4 vCPUs (Intel Xeon)."]}}